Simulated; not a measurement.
{"formula": "Ba2CuReO6", "space_group": "R-3m", "property": "refractive index and optical absorption", "method": {"name": "r²SCAN by independent particles, moved to HSE06's gap, without excitons, local fields, phonons or spin–orbit coupling", "program": "dft", "known_error": "In our tests on 54 crystals with direct gaps over 1.2 eV, it missed the refractive index measured below the gap by 3% on average, while Abbe numbers were about a quarter too high, and absorption near the edge was often only half the measured."}, "notes": ["If p, d or f levels of Re form a band edge, spin–orbit coupling mixes them, which can brighten a weak or forbidden transition, though not one that parity forbids, and can shrink the spread between polarisations.", "The onsets share the error of HSE06's gap. In our tests on nine compounds of Cu with an early transition metal, HSE06 was usually too wide, by 0.3 eV on average, and in two such oxides of Ag it was within 0.25.", "Coordinates of k are in the reciprocal axes of the conventional cell.", "The remaining notes are on the crystal's structure and ground state.", "r²SCAN binds monovalent Cu in oxides too weakly against divalent Cu and the metal, by about 0.1 eV for each Cu atom in our test against measurement. So it makes Cu₂O unstable against CuO and Cu, though the real one is stable.", "r²SCAN puts Cu's and Ag's filled d levels too high, so such a compound's gap is typically 0.8 to 1.5 eV too narrow, and can close."], "caution": "Some of these results are doubtful; see the notes after them.", "structure": {"cell": {"a": 5.829, "c": 28.408}, "sites": [["Ba", "6c", 0, 0, 0.1273], ["Ba", "6c", 0, 0, 0.2792], ["Cu", "6c", 0, 0, 0.394], ["Re", "3a", 0, 0, 0], ["Re", "3b", 0, 0, 0.5], ["O", "18h", 0.1512, 0.8488, 0.0391], ["O", "18h", 0.1534, 0.8466, 0.462]], "relaxed_in": "r²SCAN", "starting_structure": "a calculated one from the Alexandria database"}, "values": {"refractive_index_at_long_wavelengths": 2.73, "electronic_permittivity": 7.48, "refractive_index_at_589_nm": 2.91, "refractive_index_at_589_nm_by_polarisation": {"across c": 2.6, "along c": 3.48}, "birefringence_at_long_wavelengths": 0.1, "birefringence_at_589_nm": 0.877, "abbe_number": null, "onset_of_direct_absorption_at_1_per_μm_eV": 1.67, "onset_above_band_gap_eV": 0.03, "onset_of_direct_absorption_at_10_per_μm_eV": 1.82, "direct_absorption_at_589_nm_per_μm": 25, "efficiency_of_an_ideal_solar_cell_0.5_μm_thick_by_direct_absorption_percent": 28.7}, "ground_state": {"method": "r²SCAN", "program": "dft", "energy_above_hull_meV_per_atom": 26, "magnetic_order": "none"}, "notes_on_the_results": {"notes": ["Every transition is moved up by 0.80 eV, which makes the least direct gap 1.64 eV, as in HSE06. That is also its band gap.", "The transition across r²SCAN's least direct gap, at the zone-boundary point k = (0, 0.5, 1), is forbidden or nearly so: its Kane energy 2|p|²/m is under 0.01 eV. No transition at that point up to 3.0 eV higher has a mean Kane energy of 1 eV.", "Some polarisation reaches 1 per μm at 1.66 eV, and at 1.81 eV all of them do, a spread of 0.14 eV. By axis, it is first reached at 1.66 eV across c and 1.81 eV along c.", "Up to 9 eV, the mean ε₂, smoothed by 0.1 eV, has peaks of 9.8 at 2.0 eV, 6.5 at 3.0 eV and 4.7 at 4.9 eV.", "Light of 589 nm lies above the direct gap, so the index there is the real part of a complex one, which we haven't tested and which can change fast with the wavelength. The mean index doesn't rise from 656 nm to 486, where it is 4.36 and 2.27, so it has no Abbe number.", "Sunlight (AM1.5G) offers 24.3 mA/cm² above the band gap of 1.64 eV, of which a film 500 nm thick on a mirror, with no reflection at its front, absorbs 23.2. With only the radiative loss of a perfect absorber with that gap, a film's efficiency would be 28.7%.", "Spin–orbit coupling, which is left out, narrows the least direct gap by 0.09 eV, and may move the onsets by as much."]}, "run_times": {"this_property": ["HSE06 single point with band energies (20 atoms, 64 k-points, bands at 3 k-points): 36 s on 16 vCPUs (AMD EPYC).", "r²SCAN single point with independent-particle optics (20 atoms, 108 k-points, 180 bands, k·p interpolation between the k-points): 86 s on 4 vCPUs (Intel Xeon).", "r²SCAN single point with independent-particle optics (20 atoms, 108 k-points, 1 k-point for the optics, 56 empty bands): 35 s on 4 vCPUs (Intel Xeon).", "Together these used 18 vCPU-minutes."]}}